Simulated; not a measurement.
{"formula": "Hf3Pd4Bi2Sb2", "space_group": "I-42m", "property": "band gap", "method": {"name": "HSE06, without phonons or spin–orbit coupling, but for the values that name the coupling", "program": "dft", "known_error": "In our tests on nine compounds of Pd, Pt or Ir without moments, none an oxide, fluoride or chloride, HSE06 missed the measured gap by 0.3 eV on average, either way."}, "notes": ["HSE06's band edges were sought on its k-mesh, at points where the ground state's bands lie at or near their edges, and where its own levels pointed to a narrower gap. So a place that symmetry doesn't fix is usually taken from those bands, and is only rough.", "The change that spin–orbit coupling makes to the gap is from HSE06 made self-consistent with it.", "Coordinates of k are in the reciprocal axes of the conventional cell."], "structure": {"cell": {"a": 6.366, "c": 12.676}, "sites": [["Hf", "2a", 0, 0, 0], ["Hf", "4d", 0, 0.5, 0.25], ["Pd", "8i", 0.2375, 0.2375, 0.1334], ["Bi", "4c", 0, 0.5, 0], ["Sb", "4e", 0, 0, 0.2608]], "relaxed_in": "r²SCAN", "starting_structure": "a calculated one from the Open Quantum Materials Database"}, "values": {"band_gap_eV": 0.45, "gap_type": "indirect", "valence_top_at": "zone-boundary point k = (0.5, 0.5, 0)", "conduction_bottom_at": "zone-boundary point k = (0, 0, 1)", "least_direct_gap_eV": 1.2, "least_direct_gap_at": "near k = (0.13, 0.13, 0)", "band_gap_with_spin_orbit_eV": 0.46, "least_direct_gap_with_spin_orbit_eV": 1.15}, "ground_state": {"method": "r²SCAN", "program": "dft", "energy_above_hull_meV_per_atom": 0, "band_gap_eV": 0.36, "band_gap_with_spin_orbit_eV": 0.37, "magnetic_order": "none"}, "run_times": {"this_property": ["HSE06 single point with band energies, 2 runs (11 atoms): 16 s (16 k-points, bands at 1 k-point) and 57 s (75 k-points, bands at 7 k-points) on 16 vCPUs (AMD EPYC).", "HSE06+SOC single point with band energies (11 atoms, 16 k-points, bands at 1 k-point): 66 s on 32 vCPUs (AMD EPYC).", "Together these used 55 vCPU-minutes."]}}